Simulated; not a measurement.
{"formula": "Mg9V10O24", "space_group": "P-1", "property": "electric field gradients and quadrupole couplings", "method": {"name": "r²SCAN+U (U = 1 eV on V)", "program": "dft", "known_error": "In our tests on 74 crystals, none a known magnet or with a U, 83 quadrupole couplings lay typically 10% from the measured ones, but small ones can be far off, and in four salts with nearly degenerate d orbitals Fe's Mössbauer splittings were mostly 1.6 to 3 times too large."}, "notes": ["The gradients are for atoms at rest. Vzz is the tensor's principal value of largest size. A coupling is the size of eQVzz/h, for the isotope's tabulated quadrupole moment Q (Stone, IAEA, INDC(NDS)-0833, 2021). A site's number counts its element's sites in the structure's order.", "The gradients are those of the magnetic state, whose order, uneven filling of the orbitals or slight distortion can give a site a gradient or an asymmetry that the structure's symmetry forbids. Where it makes a site's atoms differ, the largest is given. An NQR line leaves out the hyperfine field of that order, which would split it.", "The remaining notes are on the crystal's structure and ground state.", "In our tests on oxides, the gap in r²SCAN with a U missed measured ones by 0.5 eV on average, and was about as often too wide as too narrow.", "r²SCAN+U can choose the wrong magnetic order, or give one to a crystal that really has none.", "With a U, an order of the d orbitals can distort a crystal far more than it really does."], "caution": "Some of these results are doubtful; see the notes after them.", "values": {"sites": {"Mg1": {"Vzz_1e21_V_per_m2": -1.64, "asymmetry": 0.45, "isotope": "25Mg", "quadrupole_coupling_size_MHz": 7.88, "highest_NQR_line_MHz": 2.28}, "Mg2": {"Vzz_1e21_V_per_m2": -1.6, "asymmetry": 0.1, "isotope": "25Mg", "quadrupole_coupling_size_MHz": 7.7, "highest_NQR_line_MHz": 2.31}, "Mg3": {"Vzz_1e21_V_per_m2": 1.0, "asymmetry": 0.59, "isotope": "25Mg", "quadrupole_coupling_size_MHz": 4.79, "highest_NQR_line_MHz": 1.36}, "Mg4": {"Vzz_1e21_V_per_m2": 0.34, "asymmetry": 0.22, "isotope": "25Mg", "quadrupole_coupling_size_MHz": 1.64, "highest_NQR_line_MHz": 0.486}, "Mg5": {"Vzz_1e21_V_per_m2": -1.44, "asymmetry": 0.14, "isotope": "25Mg", "quadrupole_coupling_size_MHz": 6.92, "highest_NQR_line_MHz": 2.07}, "Mg6": {"Vzz_1e21_V_per_m2": -3.0, "asymmetry": 0.15, "isotope": "25Mg", "quadrupole_coupling_size_MHz": 14.4, "highest_NQR_line_MHz": 4.31}, "V1": {"Vzz_1e21_V_per_m2": 7.69, "asymmetry": 0.28, "Vzz_axis": "towards a neighbouring O", "isotope": "51V", "quadrupole_coupling_size_MHz": 9.67, "highest_NQR_line_MHz": 2.05}, "V2": {"Vzz_1e21_V_per_m2": -7.11, "asymmetry": 0.21, "Vzz_axis": "at 66° to its shortest bond (to O)", "isotope": "51V", "quadrupole_coupling_size_MHz": 8.94, "highest_NQR_line_MHz": 1.91}, "V3": {"Vzz_1e21_V_per_m2": -6.98, "asymmetry": 0.23, "Vzz_axis": "at 65° to its shortest bond (to O)", "isotope": "51V", "quadrupole_coupling_size_MHz": 8.78, "highest_NQR_line_MHz": 1.87}, "V4": {"Vzz_1e21_V_per_m2": -8.94, "asymmetry": 0.17, "Vzz_axis": "towards a neighbouring O", "isotope": "51V", "quadrupole_coupling_size_MHz": 11.2, "highest_NQR_line_MHz": 2.4}, "V5": {"Vzz_1e21_V_per_m2": -6.88, "asymmetry": 0.17, "Vzz_axis": "at 58° to its shortest bond (to O)", "isotope": "51V", "quadrupole_coupling_size_MHz": 8.65, "highest_NQR_line_MHz": 1.85}, "V6": {"Vzz_1e21_V_per_m2": -6.68, "asymmetry": 0.46, "Vzz_axis": "towards a neighbouring O", "isotope": "51V", "quadrupole_coupling_size_MHz": 8.4, "highest_NQR_line_MHz": 1.76}, "O1": {"Vzz_1e21_V_per_m2": 1.22, "asymmetry": 0.66, "isotope": "17O", "quadrupole_coupling_size_MHz": 0.754, "highest_NQR_line_MHz": 0.211}, "O2": {"Vzz_1e21_V_per_m2": 1.65, "asymmetry": 0.7, "isotope": "17O", "quadrupole_coupling_size_MHz": 1.02, "highest_NQR_line_MHz": 0.284}, "O3": {"Vzz_1e21_V_per_m2": 3.54, "asymmetry": 0.66, "isotope": "17O", "quadrupole_coupling_size_MHz": 2.19, "highest_NQR_line_MHz": 0.614}, "O4": {"Vzz_1e21_V_per_m2": -1.12, "asymmetry": 0.24, "isotope": "17O", "quadrupole_coupling_size_MHz": 0.695, "highest_NQR_line_MHz": 0.206}, "O5": {"Vzz_1e21_V_per_m2": 2.09, "asymmetry": 0.95, "isotope": "17O", "quadrupole_coupling_size_MHz": 1.29, "highest_NQR_line_MHz": 0.344}, "O6": {"Vzz_1e21_V_per_m2": -1.52, "asymmetry": 0.86, "isotope": "17O", "quadrupole_coupling_size_MHz": 0.938, "highest_NQR_line_MHz": 0.254}, "O7": {"Vzz_1e21_V_per_m2": -2.78, "asymmetry": 0.74, "isotope": "17O", "quadrupole_coupling_size_MHz": 1.72, "highest_NQR_line_MHz": 0.476}, "O8": {"Vzz_1e21_V_per_m2": -3.33, "asymmetry": 0.43, "isotope": "17O", "quadrupole_coupling_size_MHz": 2.06, "highest_NQR_line_MHz": 0.598}, "O9": {"Vzz_1e21_V_per_m2": -1.31, "asymmetry": 0.65, "isotope": "17O", "quadrupole_coupling_size_MHz": 0.809, "highest_NQR_line_MHz": 0.227}, "O10": {"Vzz_1e21_V_per_m2": -1.43, "asymmetry": 0.82, "isotope": "17O", "quadrupole_coupling_size_MHz": 0.883, "highest_NQR_line_MHz": 0.241}, "O11": {"Vzz_1e21_V_per_m2": -1.79, "asymmetry": 0.47, "isotope": "17O", "quadrupole_coupling_size_MHz": 1.11, "highest_NQR_line_MHz": 0.32}, "O12": {"Vzz_1e21_V_per_m2": -2.03, "asymmetry": 0.32, "isotope": "17O", "quadrupole_coupling_size_MHz": 1.25, "highest_NQR_line_MHz": 0.369}}}, "structure": {"cell": {"a": 5.892, "b": 5.907, "c": 15.024, "alpha": 89.11, "beta": 89.5, "gamma": 60.28}, "sites": [["Mg", "1a", 0, 0, 0], ["Mg", "1c", 0, 0.5, 0], ["Mg", "1d", 0.5, 0, 0], ["Mg", "2i", 0.1678, 0.6664, 0.5418], ["Mg", "2i", 0.1722, 0.6604, 0.7995], ["Mg", "2i", 0.4927, 0.0019, 0.8464], ["V", "1e", 0.5, 0.5, 0], ["V", "1f", 0.5, 0, 0.5], ["V", "2i", 0.1607, 0.6729, 0.1647], ["V", "2i", 0.1672, 0.1667, 0.6627], ["V", "2i", 0.3234, 0.835, 0.3376], ["V", "2i", 0.3262, 0.3466, 0.3373], ["O", "2i", 0.0019, 0.4702, 0.7473], ["O", "2i", 0.0085, 0.9808, 0.2569], ["O", "2i", 0.1604, 0.1708, 0.9158], ["O", "2i", 0.1714, 0.6626, 0.4107], ["O", "2i", 0.1777, 0.6641, 0.9301], ["O", "2i", 0.1929, 0.1593, 0.4179], ["O", "2i", 0.3342, 0.8313, 0.0842], ["O", "2i", 0.3382, 0.3307, 0.0798], ["O", "2i", 0.3394, 0.8537, 0.5844], ["O", "2i", 0.3498, 0.3097, 0.5879], ["O", "2i", 0.4641, 0.5144, 0.252], ["O", "2i", 0.4829, 0.0134, 0.2747]], "relaxed_in": "r²SCAN+U (U = 1 eV on V)", "starting_structure": "a calculated one from the Materials Project"}, "ground_state": {"method": "r²SCAN+U", "program": "dft", "energy_above_hull_meV_per_atom": 87, "magnetic_order": "ferrimagnetic"}, "notes_on_the_results": {"notes": ["By Löwdin's projections, V1's d orbitals hold 3.33 electrons, and dxy + dx²−y² − (dxz + dyz)/2 − dz² is +0.38, with z along the axis of Vzz; V2's d orbitals hold 3.29 electrons, and dxy + dx²−y² − (dxz + dyz)/2 − dz² is −0.56, with z along the axis of Vzz; V4's d orbitals hold 3.31 electrons, and dxy + dx²−y² − (dxz + dyz)/2 − dz² is −0.65, with z along the axis of Vzz. These counts move charge from anions to cations, so they compare only between sites with like neighbours, and to about 0.03 electron. A positive imbalance makes Vzz more positive, but uneven p orbitals, which aren't counted, often outweigh it.", "Where the asymmetry is near 1, Vzz's sign and axis say little.", "The remaining notes are on the crystal's structure and ground state.", "The crystal's relaxation began in space group C2/m with 43 atoms in the primitive cell, and didn't keep that symmetry.", "Against the structure on which the magnetic orders were first compared, the lowest one's relaxation strains the crystal by up to 1.2% and shifts atoms by up to 0.08 Å.", "The electrons with a U may settle in several states, and this is the lowest that a search found in this cell."]}, "run_times": {"this_property": ["r²SCAN+U single point with electric field gradients (43 atoms, 112 k-points, spin-polarised): 6.3 min on 16 vCPUs (AMD EPYC).", "r²SCAN+U single point (43 atoms, 112 k-points, spin-polarised): 8.3 min on 16 vCPUs (AMD EPYC).", "Together these used 3.9 vCPU-hours."]}}